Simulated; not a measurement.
{"material": "amorphous Ca₀.₈Zr₀.₂O₁.₂ on GaN", "family": "amorphous insulators on GaN and silicon carbide", "design": {"channel": "GaN", "host": "Ca", "guest": "Zr", "share": 0.2, "nitrogen": 0}, "what": "one periodic stack of amorphous Ca₀.₈Zr₀.₂O₁.₂ and GaN(0001), with two interfaces", "formula": "Ca40Ga120Zr10H18N120O69", "method": "Quenched from the melt with the learned potential PET-MAD, and partly relaxed in r²SCAN with the channel's inner planes held. The barriers use this stack's line-up, HSE06 edges for the channel, and dielectric-dependent PBE0 edges for the vibrating glass. The channel is two mirrored halves, whose backs are capped with hydrogen and face each other across a gap.", "check_against_measurements": {"summary": "Barriers for holes were compared with 18 photoemission values from three groups, mostly of simple oxides on GaN. A change of insulator within one group's values was 0.63 eV off, against 1.03 eV for predicting no change, but among the metal oxides alone it was hardly better than predicting no change. Barriers for electrons failed the same check (1.6 eV off, no better than no change), and oxynitrides, the interface's own dipole and the other properties are unchecked.", "properties": {"barrier for holes": {"bar": "missed, with an error in a change of 0.63 eV, where 0.5 was allowed and predicting no change gives 1.03", "least_change_taken_as_resolved": "0.65 eV"}}, "failed": {"barrier for electrons": "an error in a change of 1.63 eV, against a bar of 0.50 and 1.60 for predicting no change"}}, "known_limit": "Against 12 measured cases on GaN and SiC, ten of this method's conduction edges were within about 0.8 eV, as often high as low. MgO's was about 3 eV too low, and that of an oxide of Al and Ti 1.5 eV too high. So a change in the barrier for electrons between insulators was no better than predicting none.", "caveats": ["By our own rule, a cell is partly crystallised if its cations' strongest Bragg peak is over half a perfect crystal's. Glassy ones have 0.15 to 0.4 of it, and some lie between.", "The hybrid's gaps of these glasses can miss those of real films by about 2 eV either way. Silica's is 9.9 eV against a measured 8.9 (Afanas'ev and Stesmans, 2000), and MgO's barriers on GaN are 2.3 eV for holes and 0.1 for electrons, against a measured 1.2 and 2.8 (Supardan and colleagues, 2019)."], "quench_ps": 13.8, "partly_crystallised": false, "strongest_bragg_peak_of_the_cations": 0.427, "barriers_ev": {"electrons": 1.781, "holes": 0.395}, "r2scan_gap_at_one_k_point_ev": 1.7, "largest_force_left_ev_angstrom": 0.332, "structure_from_learned_potential": {"lattice_angstrom": [[9.567, 5.524, 0.0], [-9.567, 5.524, 0.0], [0.0, 0.0, 50.717]], "sites_fractional": [["Ga", 0.984, 0.4775, 0.5555], ["Ga", 0.1554, 0.8244, 0.5567], ["Ga", 0.0027, 0.0056, 0.554], ["Ga", 0.174, 0.3364, 0.5554], ["Ga", 0.3345, 0.6723, 0.5541], ["Ga", 0.3357, 0.1657, 0.5459], ["Ga", 0.4968, 0.5045, 0.5537], ["Ga", 0.6772, 0.8288, 0.5536], ["Ga", 0.5028, 0.9974, 0.5466], ["Ga", 0.6511, 0.3273, 0.5545], ["Ga", 0.8318, 0.6581, 0.5539], ["Ga", 0.8259, 0.1561, 0.5532], ["N", 0.1566, 0.6584, 0.543], ["N", 0.3302, 0.9925, 0.5417], ["N", 0.1705, 0.1691, 0.54], ["N", 0.3318, 0.5053, 0.5406], ["N", 0.508, 0.8333, 0.5402], ["N", 0.4953, 0.3373, 0.5389], ["N", 0.6672, 0.6609, 0.5401], ["N", 0.8347, 0.997, 0.5397], ["N", 0.6651, 0.1679, 0.5401], ["N", 0.8241, 0.4874, 0.5409], ["N", 0.9981, 0.8335, 0.5415], ["N", 0.9995, 0.3209, 0.5412], ["Ga", 0.1643, 0.6647, 0.5036], ["Ga", 0.331, 0.9969, 0.5009], ["Ga", 0.1646, 0.1674, 0.5014], ["Ga", 0.3329, 0.5003, 0.5024], ["Ga", 0.5013, 0.8308, 0.5014], ["Ga", 0.5019, 0.3364, 0.5009], ["Ga", 0.6672, 0.6658, 0.5021], ["Ga", 0.8334, 0.9995, 0.5019], ["Ga", 0.6691, 0.1693, 0.5013], ["Ga", 0.8329, 0.4988, 0.5027], ["Ga", 0.9993, 0.8333, 0.503], ["Ga", 0.0006, 0.3322, 0.5028], ["N", 0.0, 0.5, 0.4894], ["N", 0.1667, 0.8333, 0.4894], ["N", 0.0, 0.0, 0.4894], ["N", 0.1667, 0.3333, 0.4894], ["N", 0.3333, 0.6667, 0.4894], ["N", 0.3333, 0.1667, 0.4894], ["N", 0.5, 0.5, 0.4894], ["N", 0.6667, 0.8333, 0.4894], ["N", 0.5, 0.0, 0.4894], ["N", 0.6667, 0.3333, 0.4894], ["N", 0.8333, 0.6667, 0.4894], ["N", 0.8333, 0.1667, 0.4894], ["Ga", 0.0, 0.5, 0.4508], ["Ga", 0.1667, 0.8333, 0.4508], ["Ga", 0.0, 0.0, 0.4508], ["Ga", 0.1667, 0.3333, 0.4508], ["Ga", 0.3333, 0.6667, 0.4508], ["Ga", 0.3333, 0.1667, 0.4508], ["Ga", 0.5, 0.5, 0.4508], ["Ga", 0.6667, 0.8333, 0.4508], ["Ga", 0.5, 0.0, 0.4508], ["Ga", 0.6667, 0.3333, 0.4508], ["Ga", 0.8333, 0.6667, 0.4508], ["Ga", 0.8333, 0.1667, 0.4508], ["N", 0.1667, 0.6667, 0.4382], ["N", 0.3333, 1.0, 0.4382], ["N", 0.1667, 0.1667, 0.4382], ["N", 0.3333, 0.5, 0.4382], ["N", 0.5, 0.8333, 0.4382], ["N", 0.5, 0.3333, 0.4382], ["N", 0.6667, 0.6667, 0.4382], ["N", 0.8333, 1.0, 0.4382], ["N", 0.6667, 0.1667, 0.4382], ["N", 0.8333, 0.5, 0.4382], ["N", 0.0, 0.8333, 0.4382], ["N", 1.0, 0.3333, 0.4382], ["Ga", 0.1667, 0.6667, 0.3996], ["Ga", 0.3333, 1.0, 0.3996], ["Ga", 0.1667, 0.1667, 0.3996], ["Ga", 0.3333, 0.5, 0.3996], ["Ga", 0.5, 0.8333, 0.3996], ["Ga", 0.5, 0.3333, 0.3996], ["Ga", 0.6667, 0.6667, 0.3996], ["Ga", 0.8333, 1.0, 0.3996], ["Ga", 0.6667, 0.1667, 0.3996], ["Ga", 0.8333, 0.5, 0.3996], ["Ga", 0.0, 0.8333, 0.3996], ["Ga", 1.0, 0.3333, 0.3996], ["N", 0.0, 0.5, 0.387], ["N", 0.1667, 0.8333, 0.387], ["N", 0.0, 0.0, 0.387], ["N", 0.1667, 0.3333, 0.387], ["N", 0.3333, 0.6667, 0.387], ["N", 0.3333, 0.1667, 0.387], ["N", 0.5, 0.5, 0.387], ["N", 0.6667, 0.8333, 0.387], ["N", 0.5, 0.0, 0.387], ["N", 0.6667, 0.3333, 0.387], ["N", 0.8333, 0.6667, 0.387], ["N", 0.8333, 0.1667, 0.387], ["Ga", 0.0, 0.5, 0.3484], ["Ga", 0.1667, 0.8333, 0.3484], ["Ga", 0.0, 0.0, 0.3484], ["Ga", 0.1667, 0.3333, 0.3484], ["Ga", 0.3333, 0.6667, 0.3484], ["Ga", 0.3333, 0.1667, 0.3484], ["Ga", 0.5, 0.5, 0.3484], ["Ga", 0.6667, 0.8333, 0.3484], ["Ga", 0.5, 0.0, 0.3484], ["Ga", 0.6667, 0.3333, 0.3484], ["Ga", 0.8333, 0.6667, 0.3484], ["Ga", 0.8333, 0.1667, 0.3484], ["N", 0.1667, 0.6667, 0.3358], ["N", 0.3333, 1.0, 0.3358], ["N", 0.1667, 0.1667, 0.3358], ["N", 0.3333, 0.5, 0.3358], ["N", 0.5, 0.8333, 0.3358], ["N", 0.5, 0.3333, 0.3358], ["N", 0.6667, 0.6667, 0.3358], ["N", 0.8333, 1.0, 0.3358], ["N", 0.6667, 0.1667, 0.3358], ["N", 0.8333, 0.5, 0.3358], ["N", 0.0, 0.8333, 0.3358], ["N", 1.0, 0.3333, 0.3358], ["H", 0.3333, 1.0, 0.3157], ["H", 0.1667, 0.1667, 0.3157], ["H", 0.3333, 0.5, 0.3157], ["H", 0.5, 0.8333, 0.3157], ["H", 0.6667, 0.6667, 0.3157], ["H", 0.6667, 0.1667, 0.3157], ["H", 0.8333, 0.5, 0.3157], ["H", 0.0, 0.8333, 0.3157], ["H", 1.0, 0.3333, 0.3157], ["Ga", 0.007, 0.5009, 0.0009], ["Ga", 0.1662, 0.8371, 0.9983], ["Ga", 0.9994, 1.0, 0.006], ["Ga", 0.1614, 0.3318, 0.9984], ["Ga", 0.3332, 0.6683, 0.0061], ["Ga", 0.3384, 0.1703, 0.9963], ["Ga", 0.4988, 0.5048, 0.9948], ["Ga", 0.6667, 0.8317, 0.9997], ["Ga", 0.493, 0.9992, 0.9973], ["Ga", 0.6691, 0.3343, 0.0079], ["Ga", 0.8212, 0.6561, 0.999], ["Ga", 0.8357, 0.1734, 0.9987], ["N", 0.1682, 0.6727, 0.0134], ["N", 0.3311, 0.0036, 0.012], ["N", 0.1703, 0.1677, 0.0117], ["N", 0.3312, 0.4982, 0.0114], ["N", 0.5005, 0.8368, 0.0126], ["N", 0.5014, 0.3385, 0.0114], ["N", 0.6608, 0.663, 0.0127], ["N", 0.8336, 0.0049, 0.0124], ["N", 0.664, 0.163, 0.0125], ["N", 0.8392, 0.5002, 0.0138], ["N", 0.9921, 0.8274, 0.0119], ["N", 0.9995, 0.3327, 0.0137], ["Ga", 0.166, 0.6679, 0.0519], ["Ga", 0.3334, 0.001, 0.0502], ["Ga", 0.1692, 0.1684, 0.051], ["Ga", 0.3337, 0.4983, 0.0509], ["Ga", 0.5015, 0.8355, 0.0514], ["Ga", 0.4976, 0.3342, 0.0509], ["Ga", 0.6652, 0.6653, 0.0506], ["Ga", 0.8322, 0.0008, 0.0515], ["Ga", 0.6662, 0.1638, 0.0516], ["Ga", 0.8359, 0.5019, 0.0523], ["Ga", 0.999, 0.8309, 0.0512], ["Ga", 0.9999, 0.3328, 0.0513], ["N", 0.0, 0.5, 0.0638], ["N", 0.1667, 0.8333, 0.0638], ["N", 0.0, 0.0, 0.0638], ["N", 0.1667, 0.3333, 0.0638], ["N", 0.3333, 0.6667, 0.0638], ["N", 0.3333, 0.1667, 0.0638], ["N", 0.5, 0.5, 0.0638], ["N", 0.6667, 0.8333, 0.0638], ["N", 0.5, 0.0, 0.0638], ["N", 0.6667, 0.3333, 0.0638], ["N", 0.8333, 0.6667, 0.0638], ["N", 0.8333, 0.1667, 0.0638], ["Ga", 0.0, 0.5, 0.1024], ["Ga", 0.1667, 0.8333, 0.1024], ["Ga", 0.0, 0.0, 0.1024], ["Ga", 0.1667, 0.3333, 0.1024], ["Ga", 0.3333, 0.6667, 0.1024], ["Ga", 0.3333, 0.1667, 0.1024], ["Ga", 0.5, 0.5, 0.1024], ["Ga", 0.6667, 0.8333, 0.1024], ["Ga", 0.5, 0.0, 0.1024], ["Ga", 0.6667, 0.3333, 0.1024], ["Ga", 0.8333, 0.6667, 0.1024], ["Ga", 0.8333, 0.1667, 0.1024], ["N", 0.1667, 0.6667, 0.115], ["N", 0.3333, 1.0, 0.115], ["N", 0.1667, 0.1667, 0.115], ["N", 0.3333, 0.5, 0.115], ["N", 0.5, 0.8333, 0.115], ["N", 0.5, 0.3333, 0.115], ["N", 0.6667, 0.6667, 0.115], ["N", 0.8333, 1.0, 0.115], ["N", 0.6667, 0.1667, 0.115], ["N", 0.8333, 0.5, 0.115], ["N", 0.0, 0.8333, 0.115], ["N", 1.0, 0.3333, 0.115], ["Ga", 0.1667, 0.6667, 0.1536], ["Ga", 0.3333, 1.0, 0.1536], ["Ga", 0.1667, 0.1667, 0.1536], ["Ga", 0.3333, 0.5, 0.1536], ["Ga", 0.5, 0.8333, 0.1536], ["Ga", 0.5, 0.3333, 0.1536], ["Ga", 0.6667, 0.6667, 0.1536], ["Ga", 0.8333, 1.0, 0.1536], ["Ga", 0.6667, 0.1667, 0.1536], ["Ga", 0.8333, 0.5, 0.1536], ["Ga", 0.0, 0.8333, 0.1536], ["Ga", 1.0, 0.3333, 0.1536], ["N", 0.0, 0.5, 0.1662], ["N", 0.1667, 0.8333, 0.1662], ["N", 0.0, 0.0, 0.1662], ["N", 0.1667, 0.3333, 0.1662], ["N", 0.3333, 0.6667, 0.1662], ["N", 0.3333, 0.1667, 0.1662], ["N", 0.5, 0.5, 0.1662], ["N", 0.6667, 0.8333, 0.1662], ["N", 0.5, 0.0, 0.1662], ["N", 0.6667, 0.3333, 0.1662], ["N", 0.8333, 0.6667, 0.1662], ["N", 0.8333, 0.1667, 0.1662], ["Ga", 0.0, 0.5, 0.2048], ["Ga", 0.1667, 0.8333, 0.2048], ["Ga", 0.0, 0.0, 0.2048], ["Ga", 0.1667, 0.3333, 0.2048], ["Ga", 0.3333, 0.6667, 0.2048], ["Ga", 0.3333, 0.1667, 0.2048], ["Ga", 0.5, 0.5, 0.2048], ["Ga", 0.6667, 0.8333, 0.2048], ["Ga", 0.5, 0.0, 0.2048], ["Ga", 0.6667, 0.3333, 0.2048], ["Ga", 0.8333, 0.6667, 0.2048], ["Ga", 0.8333, 0.1667, 0.2048], ["N", 0.1667, 0.6667, 0.2175], ["N", 0.3333, 1.0, 0.2175], ["N", 0.1667, 0.1667, 0.2175], ["N", 0.3333, 0.5, 0.2175], ["N", 0.5, 0.8333, 0.2175], ["N", 0.5, 0.3333, 0.2175], ["N", 0.6667, 0.6667, 0.2175], ["N", 0.8333, 1.0, 0.2175], ["N", 0.6667, 0.1667, 0.2175], ["N", 0.8333, 0.5, 0.2175], ["N", 0.0, 0.8333, 0.2175], ["N", 1.0, 0.3333, 0.2175], ["H", 0.3333, 1.0, 0.2376], ["H", 0.1667, 0.1667, 0.2376], ["H", 0.3333, 0.5, 0.2376], ["H", 0.5, 0.8333, 0.2376], ["H", 0.6667, 0.6667, 0.2376], ["H", 0.6667, 0.1667, 0.2376], ["H", 0.8333, 0.5, 0.2376], ["H", 0.0, 0.8333, 0.2376], ["H", 1.0, 0.3333, 0.2376], ["O", 0.7657, 0.0951, 0.5879], ["Zr", 0.8217, 0.9163, 0.7137], ["O", 0.5672, 0.7407, 0.6386], ["Ca", 0.3265, 0.551, 0.6143], ["O", 0.9515, 0.8346, 0.8058], ["O", 0.2102, 0.0719, 0.7519], ["Ca", 0.7069, 0.2314, 0.6108], ["Ca", 0.3048, 0.0026, 0.9383], ["O", 0.1152, 0.695, 0.6947], ["Ca", 0.9668, 0.8539, 0.6087], ["Ca", 0.6711, 0.6148, 0.6157], ["O", 0.7653, 0.9078, 0.9105], ["Ca", 0.845, 0.6039, 0.8874], ["Ca", 0.9044, 0.6704, 0.7764], ["O", 0.8356, 0.4633, 0.7956], ["O", 0.5051, 0.2867, 0.7447], ["O", 0.8314, 0.9812, 0.7502], ["Ca", 0.6884, 0.696, 0.9366], ["Ca", 0.8074, 0.8619, 0.834], ["Ca", 0.946, 0.2169, 0.7399], ["O", 0.5579, 0.2616, 0.5866], ["O", 0.3729, 0.6874, 0.6889], ["Zr", 0.1237, 0.911, 0.8343], ["Ca", 0.078, 0.2831, 0.8671], ["O", 0.0926, 0.3292, 0.911], ["Ca", 0.632, 0.4993, 0.7274], ["O", 0.714, 0.1482, 0.8541], ["O", 0.4102, 0.3991, 0.7854], ["O", 0.7175, 0.8154, 0.5888], ["Zr", 0.9863, 0.3532, 0.9398], ["O", 0.1792, 0.7764, 0.8198], ["Ca", 0.9923, 0.5341, 0.7258], ["O", 0.1287, 0.3123, 0.9636], ["Ca", 0.3055, 0.7646, 0.786], ["O", 0.1651, 0.1011, 0.8184], ["O", 0.0313, 0.3582, 0.829], ["O", 0.5205, 0.7649, 0.7647], ["O", 0.8444, 0.0365, 0.6381], ["O", 0.5041, 0.9877, 0.7904], ["O", 0.1532, 0.8419, 0.5927], ["O", 0.2982, 0.3874, 0.8514], ["O", 0.3735, 0.4195, 0.7196], ["O", 0.9087, 0.7666, 0.9178], ["O", 0.1285, 0.2674, 0.7645], ["Ca", 0.0266, 0.0329, 0.7811], ["Ca", 0.2064, 0.3604, 0.808], ["Ca", 0.8187, 0.2385, 0.816], ["O", 0.5599, 0.8474, 0.8588], ["Zr", 0.9649, 0.9434, 0.898], ["O", 0.7035, 0.0046, 0.6986], ["Ca", 0.6913, 0.4674, 0.8252], ["O", 0.8411, 0.4797, 0.8545], ["Ca", 0.9732, 0.57, 0.6172], ["O", 0.057, 0.4037, 0.7008], ["O", 0.6483, 0.0959, 0.9059], ["O", 0.5338, 0.4205, 0.644], ["O", 0.3631, 0.1957, 0.9607], ["O", 0.6205, 0.6389, 0.8242], ["O", 0.7627, 0.1832, 0.7659], ["O", 0.8601, 0.6557, 0.6432], ["Ca", 0.9263, 0.7108, 0.6844], ["Ca", 0.7199, 0.3032, 0.8857], ["O", 0.0435, 0.5136, 0.9658], ["O", 0.9001, 0.4465, 0.9177], ["Ca", 0.5425, 0.8797, 0.6709], ["O", 0.8444, 0.342, 0.6453], ["O", 0.302, 0.0139, 0.8547], ["O", 0.9317, 0.4006, 0.5888], ["O", 0.9088, 0.0458, 0.8681], ["Ca", 0.5922, 0.2331, 0.7786], ["Zr", 0.1817, 0.5762, 0.6743], ["Ca", 0.5989, 0.3813, 0.9455], ["O", 0.6778, 0.8357, 0.965], ["Ca", 0.4035, 0.3047, 0.6088], ["O", 0.252, 0.4414, 0.6579], ["O", 0.1907, 0.6492, 0.6377], ["O", 0.8489, 0.6425, 0.5891], ["Ca", 0.489, 0.0163, 0.8361], ["O", 0.8012, 0.5023, 0.7038], ["O", 0.5487, 0.2421, 0.8221], ["Ca", 0.2551, 0.291, 0.9332], ["O", 0.1493, 0.0703, 0.9133], ["O", 0.1524, 0.8375, 0.9632], ["Zr", 0.5295, 0.6093, 0.7889], ["O", 0.489, 0.5041, 0.5895], ["O", 0.4837, 0.9985, 0.962], ["Ca", 0.0161, 0.5482, 0.8266], ["O", 0.2017, 0.3491, 0.5914], ["Ca", 0.165, 0.8806, 0.7298], ["Ca", 0.8616, 0.1833, 0.6734], ["Zr", 0.6793, 0.9252, 0.6161], ["O", 0.8316, 0.1982, 0.9629], ["O", 0.9812, 0.1077, 0.7006], ["Zr", 0.67, 0.9785, 0.7749], ["O", 0.352, 0.6044, 0.8061], ["Ca", 0.3261, 0.8497, 0.6152], ["O", 0.3732, 0.7289, 0.5884], ["O", 0.7806, 0.5896, 0.9654], ["Zr", 0.7078, 0.003, 0.8792], ["O", 0.0247, 0.0484, 0.5889], ["O", 0.9684, 0.8321, 0.8639], ["Ca", 0.6681, 0.0022, 0.9429], ["O", 0.6789, 0.6166, 0.765], ["O", 0.5512, 0.9973, 0.6308], ["O", 0.9546, 0.8411, 0.7185], ["O", 0.7856, 0.0051, 0.8053], ["O", 0.4884, 0.4965, 0.9591], ["O", 0.1136, 0.703, 0.7561], ["Ca", 0.9792, 0.65, 0.9441], ["Ca", 0.7226, 0.4276, 0.6632], ["Ca", 0.457, 0.657, 0.7261], ["O", 0.6527, 0.7111, 0.7025], ["Ca", 0.3614, 0.2288, 0.8426], ["O", 0.6313, 0.4449, 0.9045], ["Ca", 0.1863, 0.2966, 0.6926], ["Ca", 0.4303, 0.6175, 0.8482], ["Zr", 0.3237, 0.2783, 0.7522], ["Ca", 0.9892, 0.2145, 0.6075], ["Ca", 0.4893, 0.5632, 0.6695]]}, "structure_after_r2scan": {"lattice_angstrom": [[9.567, 5.524, 0.0], [-9.567, 5.524, 0.0], [0.0, 0.0, 50.717]], "sites_fractional": [["Ga", 0.9867, 0.4799, 0.556], ["Ga", 0.1592, 0.8284, 0.5561], ["Ga", 0.002, 0.0064, 0.5542], ["Ga", 0.1765, 0.3382, 0.5556], ["Ga", 0.3354, 0.673, 0.5544], ["Ga", 0.337, 0.1667, 0.5466], ["Ga", 0.4991, 0.5059, 0.5539], ["Ga", 0.677, 0.83, 0.5534], ["Ga", 0.5044, 0.9991, 0.5469], ["Ga", 0.6531, 0.3283, 0.5545], ["Ga", 0.8339, 0.6596, 0.5539], ["Ga", 0.8263, 0.1577, 0.5528], ["N", 0.1584, 0.6602, 0.5429], ["N", 0.3326, 0.9948, 0.541], ["N", 0.1714, 0.1699, 0.5404], ["N", 0.3337, 0.5064, 0.5408], ["N", 0.508, 0.8342, 0.5402], ["N", 0.497, 0.3382, 0.5392], ["N", 0.669, 0.6626, 0.5401], ["N", 0.8346, 0.9982, 0.5395], ["N", 0.666, 0.1695, 0.5398], ["N", 0.8265, 0.4887, 0.5411], ["N", 0.9995, 0.8352, 0.5415], ["N", 0.0011, 0.3228, 0.5414], ["Ga", 0.1644, 0.6648, 0.5037], ["Ga", 0.3313, 0.9973, 0.501], ["Ga", 0.1649, 0.1676, 0.5018], ["Ga", 0.3331, 0.5004, 0.5026], ["Ga", 0.5013, 0.8311, 0.5016], ["Ga", 0.5019, 0.3365, 0.5012], ["Ga", 0.6674, 0.6659, 0.5023], ["Ga", 0.8335, 0.9995, 0.5019], ["Ga", 0.6689, 0.1694, 0.5013], ["Ga", 0.8331, 0.4988, 0.5029], ["Ga", 0.9993, 0.8335, 0.503], ["Ga", 0.0009, 0.3325, 0.503], ["N", 0.0, 0.5, 0.4894], ["N", 0.1667, 0.8333, 0.4894], ["N", 0.0, 0.0, 0.4894], ["N", 0.1667, 0.3333, 0.4894], ["N", 0.3333, 0.6667, 0.4894], ["N", 0.3333, 0.1667, 0.4894], ["N", 0.5, 0.5, 0.4894], ["N", 0.6667, 0.8333, 0.4894], ["N", 0.5, 0.0, 0.4894], ["N", 0.6667, 0.3333, 0.4894], ["N", 0.8333, 0.6667, 0.4894], ["N", 0.8333, 0.1667, 0.4894], ["Ga", 0.0, 0.5, 0.4508], ["Ga", 0.1667, 0.8333, 0.4508], ["Ga", 0.0, 0.0, 0.4508], ["Ga", 0.1667, 0.3333, 0.4508], ["Ga", 0.3333, 0.6667, 0.4508], ["Ga", 0.3333, 0.1667, 0.4508], ["Ga", 0.5, 0.5, 0.4508], ["Ga", 0.6667, 0.8333, 0.4508], ["Ga", 0.5, 0.0, 0.4508], ["Ga", 0.6667, 0.3333, 0.4508], ["Ga", 0.8333, 0.6667, 0.4508], ["Ga", 0.8333, 0.1667, 0.4508], ["N", 0.1667, 0.6667, 0.4382], ["N", 0.3333, 1.0, 0.4382], ["N", 0.1667, 0.1667, 0.4382], ["N", 0.3333, 0.5, 0.4382], ["N", 0.5, 0.8333, 0.4382], ["N", 0.5, 0.3333, 0.4382], ["N", 0.6667, 0.6667, 0.4382], ["N", 0.8333, 1.0, 0.4382], ["N", 0.6667, 0.1667, 0.4382], ["N", 0.8333, 0.5, 0.4382], ["N", 0.0, 0.8333, 0.4382], ["N", 1.0, 0.3333, 0.4382], ["Ga", 0.1667, 0.6667, 0.3996], ["Ga", 0.3333, 1.0, 0.3996], ["Ga", 0.1667, 0.1667, 0.3996], ["Ga", 0.3333, 0.5, 0.3996], ["Ga", 0.5, 0.8333, 0.3996], ["Ga", 0.5, 0.3333, 0.3996], ["Ga", 0.6667, 0.6667, 0.3996], ["Ga", 0.8333, 1.0, 0.3996], ["Ga", 0.6667, 0.1667, 0.3996], ["Ga", 0.8333, 0.5, 0.3996], ["Ga", 0.0, 0.8333, 0.3996], ["Ga", 1.0, 0.3333, 0.3996], ["N", 0.0, 0.5, 0.387], ["N", 0.1667, 0.8333, 0.387], ["N", 0.0, 0.0, 0.387], ["N", 0.1667, 0.3333, 0.387], ["N", 0.3333, 0.6667, 0.387], ["N", 0.3333, 0.1667, 0.387], ["N", 0.5, 0.5, 0.387], ["N", 0.6667, 0.8333, 0.387], ["N", 0.5, 0.0, 0.387], ["N", 0.6667, 0.3333, 0.387], ["N", 0.8333, 0.6667, 0.387], ["N", 0.8333, 0.1667, 0.387], ["Ga", 0.0, 0.5, 0.3484], ["Ga", 0.1667, 0.8333, 0.3484], ["Ga", 0.0, 0.0, 0.3484], ["Ga", 0.1667, 0.3333, 0.3484], ["Ga", 0.3333, 0.6667, 0.3484], ["Ga", 0.3333, 0.1667, 0.3484], ["Ga", 0.5, 0.5, 0.3484], ["Ga", 0.6667, 0.8333, 0.3484], ["Ga", 0.5, 0.0, 0.3484], ["Ga", 0.6667, 0.3333, 0.3484], ["Ga", 0.8333, 0.6667, 0.3484], ["Ga", 0.8333, 0.1667, 0.3484], ["N", 0.1667, 0.6667, 0.3358], ["N", 0.3333, 1.0, 0.3358], ["N", 0.1667, 0.1667, 0.3358], ["N", 0.3333, 0.5, 0.3358], ["N", 0.5, 0.8333, 0.3358], ["N", 0.5, 0.3333, 0.3358], ["N", 0.6667, 0.6667, 0.3358], ["N", 0.8333, 1.0, 0.3358], ["N", 0.6667, 0.1667, 0.3358], ["N", 0.8333, 0.5, 0.3358], ["N", 0.0, 0.8333, 0.3358], ["N", 1.0, 0.3333, 0.3358], ["H", 0.3333, 1.0, 0.3157], ["H", 0.1667, 0.1667, 0.3157], ["H", 0.3333, 0.5, 0.3157], ["H", 0.5, 0.8333, 0.3157], ["H", 0.6667, 0.6667, 0.3157], ["H", 0.6667, 0.1667, 0.3157], ["H", 0.8333, 0.5, 0.3157], ["H", 0.0, 0.8333, 0.3157], ["H", 1.0, 0.3333, 0.3157], ["Ga", 0.0083, 0.5022, 0.0002], ["Ga", 0.1663, 0.837, 0.9977], ["Ga", 0.0005, 0.0003, 0.0055], ["Ga", 0.1625, 0.3319, 0.9991], ["Ga", 0.3333, 0.6682, 0.0055], ["Ga", 0.3408, 0.1717, 0.9969], ["Ga", 0.5011, 0.5054, 0.9953], ["Ga", 0.6675, 0.8319, 0.9995], ["Ga", 0.4929, 0.998, 0.9973], ["Ga", 0.6697, 0.3341, 0.0078], ["Ga", 0.825, 0.6587, 0.9986], ["Ga", 0.837, 0.1725, 0.999], ["N", 0.1692, 0.6734, 0.0133], ["N", 0.3314, 0.0031, 0.012], ["N", 0.1712, 0.1675, 0.012], ["N", 0.3329, 0.4993, 0.0117], ["N", 0.501, 0.8359, 0.0126], ["N", 0.5031, 0.3394, 0.0121], ["N", 0.6636, 0.6641, 0.0126], ["N", 0.8348, 0.0044, 0.0126], ["N", 0.6645, 0.1628, 0.0125], ["N", 0.8399, 0.5005, 0.0135], ["N", 0.994, 0.8287, 0.012], ["N", 0.0002, 0.3341, 0.0138], ["Ga", 0.1662, 0.6681, 0.0516], ["Ga", 0.3331, 0.0006, 0.05], ["Ga", 0.169, 0.168, 0.051], ["Ga", 0.3339, 0.4987, 0.0508], ["Ga", 0.5014, 0.8352, 0.0512], ["Ga", 0.4979, 0.3344, 0.051], ["Ga", 0.6657, 0.6655, 0.0504], ["Ga", 0.8324, 0.0006, 0.0513], ["Ga", 0.6661, 0.1636, 0.0513], ["Ga", 0.8362, 0.5022, 0.0519], ["Ga", 0.9992, 0.8311, 0.051], ["Ga", 0.9999, 0.3333, 0.0512], ["N", 0.0, 0.5, 0.0638], ["N", 0.1667, 0.8333, 0.0638], ["N", 0.0, 0.0, 0.0638], ["N", 0.1667, 0.3333, 0.0638], ["N", 0.3333, 0.6667, 0.0638], ["N", 0.3333, 0.1667, 0.0638], ["N", 0.5, 0.5, 0.0638], ["N", 0.6667, 0.8333, 0.0638], ["N", 0.5, 0.0, 0.0638], ["N", 0.6667, 0.3333, 0.0638], ["N", 0.8333, 0.6667, 0.0638], ["N", 0.8333, 0.1667, 0.0638], ["Ga", 0.0, 0.5, 0.1024], ["Ga", 0.1667, 0.8333, 0.1024], ["Ga", 0.0, 0.0, 0.1024], ["Ga", 0.1667, 0.3333, 0.1024], ["Ga", 0.3333, 0.6667, 0.1024], ["Ga", 0.3333, 0.1667, 0.1024], ["Ga", 0.5, 0.5, 0.1024], ["Ga", 0.6667, 0.8333, 0.1024], ["Ga", 0.5, 0.0, 0.1024], ["Ga", 0.6667, 0.3333, 0.1024], ["Ga", 0.8333, 0.6667, 0.1024], ["Ga", 0.8333, 0.1667, 0.1024], ["N", 0.1667, 0.6667, 0.115], ["N", 0.3333, 1.0, 0.115], ["N", 0.1667, 0.1667, 0.115], ["N", 0.3333, 0.5, 0.115], ["N", 0.5, 0.8333, 0.115], ["N", 0.5, 0.3333, 0.115], ["N", 0.6667, 0.6667, 0.115], ["N", 0.8333, 1.0, 0.115], ["N", 0.6667, 0.1667, 0.115], ["N", 0.8333, 0.5, 0.115], ["N", 0.0, 0.8333, 0.115], ["N", 1.0, 0.3333, 0.115], ["Ga", 0.1667, 0.6667, 0.1536], ["Ga", 0.3333, 1.0, 0.1536], ["Ga", 0.1667, 0.1667, 0.1536], ["Ga", 0.3333, 0.5, 0.1536], ["Ga", 0.5, 0.8333, 0.1536], ["Ga", 0.5, 0.3333, 0.1536], ["Ga", 0.6667, 0.6667, 0.1536], ["Ga", 0.8333, 1.0, 0.1536], ["Ga", 0.6667, 0.1667, 0.1536], ["Ga", 0.8333, 0.5, 0.1536], ["Ga", 0.0, 0.8333, 0.1536], ["Ga", 1.0, 0.3333, 0.1536], ["N", 0.0, 0.5, 0.1662], ["N", 0.1667, 0.8333, 0.1662], ["N", 0.0, 0.0, 0.1662], ["N", 0.1667, 0.3333, 0.1662], ["N", 0.3333, 0.6667, 0.1662], ["N", 0.3333, 0.1667, 0.1662], ["N", 0.5, 0.5, 0.1662], ["N", 0.6667, 0.8333, 0.1662], ["N", 0.5, 0.0, 0.1662], ["N", 0.6667, 0.3333, 0.1662], ["N", 0.8333, 0.6667, 0.1662], ["N", 0.8333, 0.1667, 0.1662], ["Ga", 0.0, 0.5, 0.2048], ["Ga", 0.1667, 0.8333, 0.2048], ["Ga", 0.0, 0.0, 0.2048], ["Ga", 0.1667, 0.3333, 0.2048], ["Ga", 0.3333, 0.6667, 0.2048], ["Ga", 0.3333, 0.1667, 0.2048], ["Ga", 0.5, 0.5, 0.2048], ["Ga", 0.6667, 0.8333, 0.2048], ["Ga", 0.5, 0.0, 0.2048], ["Ga", 0.6667, 0.3333, 0.2048], ["Ga", 0.8333, 0.6667, 0.2048], ["Ga", 0.8333, 0.1667, 0.2048], ["N", 0.1667, 0.6667, 0.2175], ["N", 0.3333, 1.0, 0.2175], ["N", 0.1667, 0.1667, 0.2175], ["N", 0.3333, 0.5, 0.2175], ["N", 0.5, 0.8333, 0.2175], ["N", 0.5, 0.3333, 0.2175], ["N", 0.6667, 0.6667, 0.2175], ["N", 0.8333, 1.0, 0.2175], ["N", 0.6667, 0.1667, 0.2175], ["N", 0.8333, 0.5, 0.2175], ["N", 0.0, 0.8333, 0.2175], ["N", 1.0, 0.3333, 0.2175], ["H", 0.3333, 1.0, 0.2376], ["H", 0.1667, 0.1667, 0.2376], ["H", 0.3333, 0.5, 0.2376], ["H", 0.5, 0.8333, 0.2376], ["H", 0.6667, 0.6667, 0.2376], ["H", 0.6667, 0.1667, 0.2376], ["H", 0.8333, 0.5, 0.2376], ["H", 0.0, 0.8333, 0.2376], ["H", 1.0, 0.3333, 0.2376], ["O", 0.7674, 0.1031, 0.5874], ["Zr", 0.8515, 0.9613, 0.7142], ["O", 0.5832, 0.7561, 0.6389], ["Ca", 0.3291, 0.5531, 0.6157], ["O", 0.9799, 0.8878, 0.8059], ["O", 0.2537, 0.117, 0.7535], ["Ca", 0.7077, 0.2351, 0.6124], ["Ca", 0.3055, 0.0074, 0.9391], ["O", 0.1382, 0.7366, 0.6935], ["Ca", 0.9776, 0.8544, 0.6084], ["Ca", 0.6765, 0.6277, 0.6157], ["O", 0.7766, 0.9238, 0.9105], ["Ca", 0.8035, 0.6422, 0.8797], ["Ca", 0.9791, 0.7168, 0.7834], ["O", 0.9179, 0.5112, 0.8002], ["O", 0.5342, 0.3356, 0.7431], ["O", 0.8653, 0.0233, 0.7512], ["Ca", 0.6969, 0.7002, 0.9361], ["Ca", 0.8335, 0.9057, 0.8343], ["Ca", 0.9642, 0.2588, 0.7411], ["O", 0.5619, 0.2638, 0.5869], ["O", 0.3989, 0.7288, 0.6882], ["Zr", 0.147, 0.9542, 0.8335], ["Ca", 0.1163, 0.3028, 0.8684], ["O", 0.1102, 0.3475, 0.9121], ["Ca", 0.6729, 0.5563, 0.7322], ["O", 0.7371, 0.1827, 0.8555], ["O", 0.4363, 0.4271, 0.7884], ["O", 0.7149, 0.82, 0.5885], ["Zr", 0.9912, 0.352, 0.9408], ["O", 0.1746, 0.8006, 0.8173], ["Ca", 0.0159, 0.5818, 0.7257], ["O", 0.1334, 0.3108, 0.9645], ["Ca", 0.316, 0.7807, 0.7878], ["O", 0.1882, 0.147, 0.8183], ["O", 0.0616, 0.3936, 0.8345], ["O", 0.5772, 0.7873, 0.7655], ["O", 0.8391, 0.0603, 0.6392], ["O", 0.5133, 0.9919, 0.7875], ["O", 0.1661, 0.8576, 0.5918], ["O", 0.3353, 0.4176, 0.8513], ["O", 0.4046, 0.4746, 0.7223], ["O", 0.9162, 0.7744, 0.9146], ["O", 0.1577, 0.3104, 0.7636], ["Ca", 0.0606, 0.0768, 0.7803], ["Ca", 0.229, 0.4001, 0.8096], ["Ca", 0.8477, 0.2835, 0.817], ["O", 0.5876, 0.8808, 0.8584], ["Zr", 0.9789, 0.9637, 0.899], ["O", 0.7301, 0.048, 0.6999], ["Ca", 0.7294, 0.4968, 0.8169], ["O", 0.8385, 0.5072, 0.8555], ["Ca", 0.9699, 0.5668, 0.6191], ["O", 0.0774, 0.4479, 0.7018], ["O", 0.6591, 0.1165, 0.9071], ["O", 0.542, 0.4397, 0.6447], ["O", 0.3737, 0.2009, 0.9617], ["O", 0.6537, 0.669, 0.8282], ["O", 0.7712, 0.2069, 0.765], ["O", 0.8698, 0.6765, 0.643], ["Ca", 0.947, 0.7496, 0.6832], ["Ca", 0.7381, 0.3343, 0.8871], ["O", 0.0515, 0.5197, 0.9655], ["O", 0.8862, 0.4291, 0.9217], ["Ca", 0.5822, 0.9119, 0.6711], ["O", 0.8408, 0.3615, 0.6462], ["O", 0.3386, 0.0558, 0.8493], ["O", 0.9401, 0.4065, 0.5896], ["O", 0.9299, 0.0752, 0.8702], ["Ca", 0.5726, 0.2139, 0.7733], ["Zr", 0.2044, 0.6135, 0.6752], ["Ca", 0.6158, 0.3927, 0.9453], ["O", 0.6792, 0.8371, 0.9649], ["Ca", 0.4158, 0.3139, 0.6098], ["O", 0.2722, 0.472, 0.6607], ["O", 0.1904, 0.6557, 0.6375], ["O", 0.853, 0.646, 0.5891], ["Ca", 0.5263, 0.0491, 0.8342], ["O", 0.8229, 0.5483, 0.7045], ["O", 0.5929, 0.2679, 0.8155], ["Ca", 0.2731, 0.3076, 0.9349], ["O", 0.162, 0.0845, 0.9152], ["O", 0.1462, 0.8387, 0.9629], ["Zr", 0.5674, 0.639, 0.7921], ["O", 0.4942, 0.5079, 0.5896], ["O", 0.4784, 0.9904, 0.9622], ["Ca", 0.0452, 0.5827, 0.8367], ["O", 0.2057, 0.3505, 0.5917], ["Ca", 0.1958, 0.9267, 0.7289], ["Ca", 0.8855, 0.2226, 0.6742], ["Zr", 0.6834, 0.9352, 0.6157], ["O", 0.8343, 0.1932, 0.9634], ["O", 0.0066, 0.1541, 0.7013], ["Zr", 0.6971, 0.0062, 0.7754], ["O", 0.3894, 0.6407, 0.8079], ["Ca", 0.3287, 0.852, 0.6152], ["O", 0.3723, 0.7263, 0.5886], ["O", 0.7914, 0.5996, 0.9648], ["Zr", 0.7284, 0.0356, 0.8801], ["O", 0.0169, 0.0461, 0.5892], ["O", 0.9953, 0.8728, 0.863], ["Ca", 0.666, 0.0029, 0.9426], ["O", 0.7258, 0.6228, 0.7749], ["O", 0.5516, 0.0025, 0.6292], ["O", 0.9902, 0.8936, 0.7158], ["O", 0.8031, 0.0461, 0.8071], ["O", 0.4939, 0.499, 0.9597], ["O", 0.1549, 0.75, 0.7546], ["Ca", 0.9798, 0.6495, 0.9406], ["Ca", 0.7296, 0.4533, 0.6657], ["Ca", 0.4803, 0.7051, 0.7266], ["O", 0.6794, 0.7587, 0.7037], ["Ca", 0.4029, 0.272, 0.8351], ["O", 0.6435, 0.4848, 0.9071], ["Ca", 0.2096, 0.343, 0.6971], ["Ca", 0.4608, 0.6472, 0.8501], ["Zr", 0.3553, 0.3255, 0.7535], ["Ca", 0.9902, 0.2182, 0.6067], ["Ca", 0.5074, 0.5903, 0.6716]]}, "definitions": "The barrier for holes is the channel's valence edge less the insulator's, and that for electrons is the insulator's conduction edge less the channel's. By our own rule, the glass's valence edge passes over one filled level for every 20 anions, which in oxides usually puts it 0.2 to 0.7 eV under the highest, and with nitrogen can put it further. Its conduction edge passes over up to as many empty levels that are spread over fewer than ten atoms.", "run_times": ["r²SCAN and HSE06 on the channel's crystal (4 atoms): 11 s on 16 vCPUs (Intel Xeon).", "melt, quench and vibrations of the glass with PET-MAD, 6 runs (110 atoms): 1,122 to 1,325 s each on 4 vCPUs (Intel Xeon).", "r²SCAN relaxation of the glass in the DFT code, 6 runs (110 atoms): 124 to 864 s each on 16 vCPUs (AMD EPYC, Intel Xeon).", "levels of the glass in the DFT code, once with HSE06 and twice with dielectric-dependent PBE0, 6 runs (110 atoms): 253 to 514 s each on 16 vCPUs (AMD EPYC, Intel Xeon).", "melt and quench of the insulator on the channel with PET-MAD, 10 runs (287 atoms): 592 to 1,613 s each on 16 vCPUs (AMD EPYC, Intel Xeon).", "r²SCAN relaxation of the stack in the DFT code, 10 runs (377 atoms): 356 to 778 s each on 16 vCPUs (AMD EPYC, Intel Xeon)."]}